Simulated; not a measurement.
{"formula": "Ta5CrRu4", "space_group": "P4/mmm", "property": "plasma frequency and Fermi velocity", "method": {"name": "r²SCAN", "program": "The DFT code and BoltzTraP2 26.3.1", "known_error": "In our tests on 28 metals, its plasma frequencies missed the measured ones by 13% in the median and were mostly too high, most of all in the magnets Fe and FeSn, at 1.7 and 2.6 times the measured."}, "notes": ["BoltzTraP2 interpolated the bands from 330 irreducible k-points. The sums over the Fermi surface are at 300 K, without spin–orbit coupling. The plasma frequency is Drude's, unscreened. All electrons are taken to have one mean free path λ, which isn't calculated. Correlations that make electrons heavier are left out.", "These are the figures of the magnetic order that is given, and can change much with that order.", "The remaining notes are on the crystal's structure and ground state.", "r²SCAN puts the magnetic metals Cr, Fe and Co too low in energy beside many of their compounds, so one that has been made can seem unstable, most of all where that element is among its competing phases."], "caution": "The crystal's structure or ground state is in some doubt; see the notes after the results.", "values": {"plasma_frequency_eV": 3.99, "rms_fermi_velocity_1e5_m_per_s": 4.92, "resistivity_times_mean_free_path_1e-16_ohm_m2": 16.8, "lowest_plasma_frequency_eV": 2.59, "highest_plasma_frequency_eV": 4.53, "resistivity_times_mean_free_path_along_best_axis_1e-16_ohm_m2": 13.2, "resistivity_times_mean_free_path_along_worst_axis_1e-16_ohm_m2": 37.0, "spin_polarisation_of_current_percent": -3}, "structure": {"cell": {"a": 3.087, "c": 16.303}, "sites": [["Ta", "1a", 0, 0, 0], ["Ta", "2g", 0, 0, 0.206], ["Ta", "2g", 0, 0, 0.4086], ["Cr", "1d", 0.5, 0.5, 0.5], ["Ru", "2h", 0.5, 0.5, 0.1134], ["Ru", "2h", 0.5, 0.5, 0.3056]], "relaxed_in": "r²SCAN", "starting_structure": "a calculated one from the Alexandria database"}, "ground_state": {"method": "r²SCAN", "program": "dft", "energy_above_hull_meV_per_atom": 44, "magnetic_order": "ferromagnetic", "kind_of_order_is_decided_in_this_method": false}, "notes_on_the_results": {"notes": ["The plasma frequency is 4.53 eV in the ab plane and 2.59 along c, with a root mean square of 3.99.", "The resistivity times λ is 13.2 × 10⁻¹⁶ Ω m² in the ab plane and 37.0 along c, with a harmonic mean of 16.8.", "The mean plasma frequency is 2.78 eV for the majority spin and 2.86 eV for the minority spin, which add in squares. In these sums the two spins have 0.14 and 0.25 states per eV and atom, with root-mean-square velocities of 5.66 and 4.43 × 10⁵ m/s. With one relaxation time, the current's spin polarisation is 3%, in favour of the minority spin.", "The remaining notes are on the crystal's structure and ground state.", "The magnetic order is undecided, since the lowest states are too close to rank with confidence. DFT often gives a metal weak moments that the real one lacks, so this one's may not be real."]}, "run_times": {"this_property": ["r²SCAN single point with band energies, 5 runs (10 atoms, 576 k-points, spin-polarised): from 18 s (bands at 63 k-points) to 39 s (bands at 320 k-points) on 16 vCPUs (AMD EPYC), summing to 2.5 min.", "BoltzTraP2, band interpolation and Boltzmann transport, 3 runs (10 atoms, 21 bands): from 12 s (63 irreducible k-points) to 18 s (330 irreducible k-points) on 4 vCPUs (AMD EPYC), summing to 43 s.", "Together these used 43 vCPU-minutes."]}}